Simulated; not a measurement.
{"formula": "CsTl2V3F12", "space_group": "R-3m", "property": "effective masses", "method": {"name": "r²SCAN+U without spin–orbit coupling or phonons, as the bare bands' conductivity masses, averaged over each edge's carriers at 300 K", "program": "The DFT code and BoltzTraP2 26.3.1"}, "notes": ["A carrier's mass is the harmonic mean over directions.", "The distance to the next band is the least at one k-point, among the states within 0.1 eV of the edge.", "A density-of-states mass is that of one band with both spins which would hold as many carriers.", "The moments are held in their order, which a real crystal may have lost at 300 K. Another order, even of nearly the same energy, can halve or double a heavy mass.", "Values are capped at 50 mₑ. A heavier mass is only rough, and the interpolation's noise can make it far too light.", "These masses can depend strongly on the U, and with the same U two codes differed by a quarter in one of our tests. Real carriers in such a crystal may hop as small polarons, which are left out.", "Coordinates of k are in the reciprocal axes of the conventional cell.", "The remaining notes are on the crystal's structure and ground state.", "In our tests on five chlorides and bromides, the gap in r²SCAN with a U was up to 1.5 eV too narrow. We have tested no fluoride, whose gap may be several eV too narrow.", "r²SCAN+U can choose the wrong magnetic order, or give one to a crystal that really has none."], "caution": "Some of these results are doubtful; see the notes after them.", "structure": {"cell": {"a": 7.517, "c": 18.834}, "sites": [["Cs", "3a", 0, 0, 0], ["Tl", "6c", 0, 0, 0.3641], ["V", "9d", 0.5, 0, 0.5], ["F", "18h", 0.1241, 0.8759, 0.1481], ["F", "18h", 0.1331, 0.8669, 0.7357]], "relaxed_in": "r²SCAN+U (U = 1 eV on V)", "starting_structure": "a calculated one from the Alexandria database"}, "values": {"electron_mass_mₑ": 9.4, "electron_masses_by_direction_mₑ": {"in the ab plane": 6.4, "along c": "over 50"}, "electron_density_of_states_mass_mₑ": 5.6, "effective_density_of_conduction_states_at_300_K_per_cm3": 3.4e+20, "conduction_bottom_at": "zone-boundary point k = (0, 0, 1.5)", "distance_to_the_next_conduction_band_of_its_spin_eV": 0.11, "distance_to_the_conduction_bottom_of_the_other_spin_eV": 1.32, "hole_mass_mₑ": 6.1, "hole_masses_by_direction_mₑ": {"in the ab plane": 4.1, "along c": "over 50"}, "hole_density_of_states_mass_mₑ": 5.0, "effective_density_of_valence_states_at_300_K_per_cm3": 2.8e+20, "valence_top_at": "near k = (0, 0, 0.88)", "distance_to_the_next_valence_band_of_its_spin_eV": 0.17, "distance_to_the_valence_top_of_the_other_spin_eV": 2.48}, "ground_state": {"method": "r²SCAN+U", "program": "dft", "energy_above_hull_meV_per_atom": 23, "magnetic_order": "ferromagnetic", "kind_of_order_is_decided_in_this_method": false}, "notes_on_the_results": {"notes": ["Electrons, whose edge lies at the zone-boundary point k = (0, 0, 1.5): 6.44 mₑ in the ab plane and 100 along c, with a harmonic mean of 9.36. Their density-of-states mass, that of one band with both spins which would hold as many carriers as all their valleys do, is 5.63 mₑ. At the edge's own wavevector, the next band of its spin lies 0.32 eV higher. Among the states within 0.1 eV of the edge, that vertical distance falls to about 0.11 eV. The other spin's edge lies about 1.32 eV higher.", "The valence band comes within 0.02 eV of its top at the zone-boundary point k = (0, 0, 1.5) too.", "Holes, whose edge lies at a point near k = (0, 0, 0.88): 4.09 mₑ in the ab plane and 210 along c, with a harmonic mean of 6.08. Their band comes within 0.02 eV of that edge at the zone-boundary point k = (0, 0, 1.5), where the gap counts as direct. Their density-of-states mass, that of one band with both spins which would hold as many carriers as all their valleys do, is 5.03 mₑ. At the edge's own wavevector, the next band of its spin lies 0.31 eV lower. Among the states within 0.1 eV of the edge, that vertical distance falls to about 0.17 eV. The other spin's edge lies about 2.48 eV lower.", "The gap of these bands, 1.37 eV, is well under HSE06's, 3.18, but HSE06 can overstate the gaps of such compounds, so either may be the nearer.", "The remaining notes are on the crystal's structure and ground state.", "The magnetic order is undecided, since the lowest states are too close to rank with confidence."], "on_the_method": {"known_error": "We have no test on magnets or on bands as narrow as its electrons' and holes', whose masses depend strongly on the functional and the U, and whose real carriers often hop as small polarons."}}, "run_times": {"this_property": ["r²SCAN+U single point with band energies, 5 runs (18 atoms, 128 k-points, spin-polarised): from 9 s (bands at 1 k-point) to 94 s (bands at 143 k-points) on 16 vCPUs (Intel Xeon), summing to 4.2 min.", "BoltzTraP2, band interpolation and Boltzmann transport (18 atoms, 8 bands, 151 irreducible k-points): 5 s on 4 vCPUs (AMD EPYC).", "Together these used 67 vCPU-minutes."]}}